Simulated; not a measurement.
{"formula": "Zn2GaPN4", "space_group": "I-4", "property": "quasiparticle band gap", "method": {"name": "G₀W₀ from r²SCAN with the DFT code's correction for the incomplete basis and the self-energy's off-diagonal terms, without phonons or spin–orbit coupling, but for the values that name the coupling", "program": "The DFT code, with the basis correction and the off-diagonal terms from", "known_error": "In our tests on 8 compounds of Zn, G₀W₀ from r²SCAN with the basis correction and the self-energy's diagonal alone missed 4 measured band gaps by 0.3 eV on average (by 11% in the median) and by 0.6 at worst, and was too wide in 3 and too narrow in 1. It lay from 0.13 eV below to 1.20 eV above the 4 measured optical gaps, which excitons can lower, and differed from them by 18% in the median. Spin–orbit coupling was included in those tests. This record also has the off-diagonal terms, which usually narrow the gaps of Zn's oxides. With them and with spin–orbit coupling, in 3 compounds of Zn, G₀W₀ from r²SCAN missed 3 measured band gaps by 0.2 eV on average (by 9% in the median) and by 0.3 at worst, and was too wide in 2 and too narrow in 1."}, "notes": ["For the gap with spin–orbit coupling, each band edge is moved as the coupling moves it in r²SCAN.", "Excitons absorb light below this gap: by some tens of meV in a covalent semiconductor, by up to several tenths of an eV in an oxide, and by 1 to 4 eV where molecular ions or separate groups, such as NO₂⁻ or VO₄³⁻, hold them.", "Coordinates of k are in the reciprocal axes of the conventional cell."], "caution": "The crystal's structure or ground state is in some doubt; see the notes after the results.", "values": {"band_gap_eV": 4.26, "gap_type": "indirect", "valence_top_at": "near k = (0.01, 0.57, 0)", "conduction_bottom_at": "Γ", "least_direct_gap_eV": 4.81, "least_direct_gap_at": "Γ", "numerical_error_eV": 0.25, "quasiparticle_weight_at_valence_top": 0.79, "quasiparticle_weight_at_conduction_bottom": 0.82, "gap_between_the_same_states_in_r²SCAN_eV": 2.87, "gap_between_the_same_states_with_bare_exchange_eV": 11.6, "band_gap_with_spin_orbit_eV": 4.26, "least_direct_gap_with_spin_orbit_eV": 4.8}, "structure": {"cell": {"a": 4.471, "c": 8.479}, "sites": [["Zn", "2a", 0, 0, 0], ["Zn", "2c", 0, 0.5, 0.25], ["Ga", "2b", 0, 0, 0.5], ["P", "2d", 0, 0.5, 0.75], ["N", "8g", 0.2047, 0.7216, 0.6363]], "relaxed_in": "r²SCAN", "starting_structure": "a calculated one from the Alexandria database"}, "ground_state": {"method": "r²SCAN", "program": "dft", "energy_above_hull_meV_per_atom": 12, "band_gap_eV": 2.87, "magnetic_order": "none"}, "notes_on_the_results": {"notes": ["On 64 k-points, with the screening and the empty bands cut off at 100 eV, G₀W₀'s gap is an unconverged 4.07 eV between the two states that form the edges with the basis correction, but before the bands mix. Extrapolating the mesh, from 32 and 64 points, changes that by 0.00 eV. The DFT code's own correction for the incomplete basis, taken from two further runs on that finer mesh, one without it and one with it and with the program's own choice of bands and screening cutoff, changes it by +0.26 eV. The self-energy's off-diagonal terms, which let the bands mix, are from one more run on that mesh, and change the gap by −0.06 eV. An edge lies between the mesh's points, where the correction is interpolated. The numerical error is about ±0.25 eV, mostly from the basis. The basis's share of that error isn't measured for this crystal, but is taken as 40% of the correction, and at least 0.25 eV. That of the mixing isn't estimated, and is left out.", "Where r²SCAN mixes Zn's filled 3d levels into the valence top, the off-diagonal terms can undo part of that and raise the top, though no second code has checked by how much.", "The weights Z, the gaps between the same states and any remark on the bands' order are for the states before they mix.", "The compact d levels of Zn converge very slowly with the basis in GW, so where they form a band edge, the gap rests on the DFT code's correction for that basis, and may be off by a few tenths of an eV. Its accuracy isn't established for Zn, where the error may be larger.", "Spin–orbit coupling changes r²SCAN's gap by under 0.02 eV.", "The quasiparticle equation is linearised, but for the off-diagonal terms' effect, which is the difference between its roots with and without them. The weights Z are from the runs without the basis correction.", "The DFT code gives the quasiparticle levels and their correction for the basis, and our own scripts extrapolate them in k-points and interpolate them onto a denser mesh of k-points.", "The remaining notes are on the crystal's structure and ground state.", "The crystal lies 12 meV per atom above another structure of this formula, one from our own calculations in space group Pc."]}, "run_times": {"this_property": ["G₀W₀@r²SCAN quasiparticle energies with their ground state, 2 runs (8 atoms, 223 bands, 100 eV screening cutoff): 14 s (32 k-points) and 22 s (4×4×4 k-mesh) on 4 vCPUs (AMD EPYC).", "r²SCAN single point with band energies, 2 runs (8 atoms, 5×5×5 k-mesh): 7 s (bands at 10 k-points) and 7 s (bands at 2 k-points) on 4 vCPUs (AMD EPYC).", "G₀W₀@r²SCAN quasiparticle energies without the basis correction, with their ground state (8 atoms, 4×4×4 k-mesh, 223 bands, 100 eV screening cutoff): 21 s on 4 vCPUs (Intel Xeon).", "G₀W₀@r²SCAN quasiparticle energies with the basis correction, with their ground state (8 atoms, 4×4×4 k-mesh, 163 bands, 101 eV screening cutoff): 23 s on 4 vCPUs (Intel Xeon).", "G₀W₀@r²SCAN quasiparticle energies with the basis correction and off-diagonal terms, with their ground state (8 atoms, 4×4×4 k-mesh, 163 bands, 101 eV screening cutoff): 42 s on 4 vCPUs (Intel Xeon).", "r²SCAN+SOC single point with band energies (8 atoms, 5×5×5 k-mesh, with a search for the band edges over many further k-points): 9 s on 16 vCPUs (AMD EPYC).", "Together these used 11 vCPU-minutes."]}}